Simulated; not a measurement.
{"formula": "Y4C3", "space_group": "I-43d", "property": "thermal expansion", "method": {"name": "the quasi-harmonic approximation to first order (Grüneisen's relation), by finite displacements in r²SCAN", "program": "The DFT code for the forces and stresses, with our own scripts for the phonons and their sums", "known_error": "In our test of r²SCAN on 31 insulators without moments, mostly simple and all bonded in three dimensions, the mean coefficient near 300 K was typically 9% from the measured one, and nine in ten were within 20%."}, "notes": ["The phonons are frozen waves at 3 special wavevectors, in supercells of up to 56 atoms, with the crystal pulled and pushed by up to 0.8%.", "The modes and the stiffness are kept as at 0 K, so above 300 K a real crystal's coefficient usually rises further than these do.", "The full quasi-harmonic approximation, which lets the crystal soften as it swells, tends to overshoot in insulators. Here the full approximation takes each frequency as a straight line in the strain. In our test on seven cubic crystals, a fifth to a third of its rise over the first-order value came from that simplification.", "The listed modes are at the volume of 0 K, and their Grüneisen parameters are for pressure from all sides. A single mode's is less sure than a group's, above all at a low frequency.", "Left out are defects, melting and other changes of phase, and any anharmonicity beyond the modes' shift with strain.", "A mean coefficient is over the directions, and at one temperature unless a range is named. The bulk moduli are Reuss's bound. Those at 0 and 300 K are the static lattice's at those temperatures' volumes, so they have only the softening that comes from swelling. The modes are grouped by frequency, and their Grüneisen parameters are weighted by heat capacity. Those, the thermal pressures and any compliances are at the volume of 0 K with zero-point motion, and the mean coefficient is the thermal pressure over three times the modulus there.", "Wavevectors q are in the reciprocal axes of the conventional cell.", "The remaining notes are on the crystal's structure and ground state.", "In an intermetallic compound, boride, carbide or silicide of a transition metal, the gap in r²SCAN can be too wide as well as too narrow."], "structure": {"cell": {"a": 7.879}, "sites": [["Y", "16c", 0.0447, 0.0447, 0.0447], ["C", "12a", 0.375, 0, 0.25]], "relaxed_in": "r²SCAN", "starting_structure": "a calculated one from the Alexandria database"}, "values": {"mean_linear_expansion_at_300_K_1e-6_per_K": 9.6, "mean_linear_expansion_by_temperature_1e-6_per_K": {"100 K": 6.5, "200 K": 8.8, "300 K": 9.6, "400 K": 10.0, "500 K": 10.2, "700 K": 10.4, "1000 K": 10.5, "1300 K": 10.6}, "mean_linear_expansion_from_300_to_1000_K_1e-6_per_K": 10.3, "fully_quasi_harmonic_expansion_at_300_K_1e-6_per_K": 10.3, "mean_gruneisen_parameter_at_300_K": 1.15, "mean_frequency_by_third_of_the_modes_cm-1": {"lowest": 110, "middle": 220, "highest": 458}, "gruneisen_parameter_by_third_of_the_modes": {"lowest": 1.8, "middle": 0.8, "highest": 0.7}, "part_of_mean_expansion_by_third_of_the_modes_1e-6_per_K": {"lowest": 5.8, "middle": 2.4, "highest": 1.5}, "thermal_pressure_at_300_K_MPa_per_K": 2.3, "zero_point_swelling_percent_of_volume": 0.44, "volume_at_300_K_Å3_per_atom": 17.65, "density_at_300_K_g_per_cm3": 5.26, "static_bulk_modulus_GPa": 82, "bulk_modulus_at_0_K_GPa": 80, "bulk_modulus_at_300_K_GPa": 78, "heat_capacity_at_constant_pressure_at_300_K_J_per_K_mol_atoms": 21.5, "specific_heat_at_300_K_J_per_g_K": 0.385, "calculated_wavevectors": [{"at": "q = (1/4, 1/4, 0)", "percent_of_zone": 25.0, "modes_as_cm-1_and_gruneisen_parameter": [[31, 10.0], [43, 0.4], [68, 2.7], [81, 5.2], [93, 1.1], [95, 2.7], [101, 2.8], [110, 1.3], [117, 1.2], [120, 0.9], [128, 0.9], [133, 0.9], [139, 0.5], [145, 0.8], [146, 0.8], [165, 1.6], [177, 0.68], [189, 0.96], [189, 1.07], [216, 0.79], [227, 0.8], [229, 0.87], [240, 0.83], [242, 0.74], [260, 0.63], [262, 0.5], [291, 0.52], [295, 0.42], [302, 0.58], [319, 0.8], [414, 0.64], [416, 0.67], [433, 0.82], [434, 0.84], [444, 0.83], [471, 0.64], [490, 0.54], [493, 0.53], [533, 0.57], [546, 0.6], [550, 0.58], [578, 0.51]]}, {"at": "q = (1/2, 1/4, 1/4)", "percent_of_zone": 50.0, "modes_as_cm-1_and_gruneisen_parameter": [[59, 4.5], [74, 2.4], [80, 3.1], [88, 3.0], [103, 1.6], [103, 1.7], [114, 1.2], [115, 1.2], [119, 1.4], [131, 1.1], [134, 1.0], [144, 1.1], [147, 1.0], [163, 0.7], [164, 0.6], [174, 0.84], [180, 1.02], [183, 0.94], [187, 1.15], [202, 0.87], [203, 0.75], [213, 0.84], [227, 0.79], [236, 0.77], [256, 0.56], [259, 0.56], [291, 0.48], [299, 0.53], [300, 0.67], [315, 0.77], [418, 0.66], [419, 0.68], [430, 0.77], [430, 0.79], [454, 0.73], [467, 0.61], [471, 0.6], [474, 0.57], [546, 0.6], [555, 0.6], [559, 0.6], [570, 0.56]]}, {"at": "q = (3/4, 1/4, 0)", "percent_of_zone": 25.0, "modes_as_cm-1_and_gruneisen_parameter": [[72, 3.2], [72, 3.2], [88, 1.6], [88, 1.6], [106, 1.2], [106, 1.2], [118, 0.9], [118, 0.9], [134, 1.1], [134, 1.1], [146, 0.6], [146, 0.6], [158, 1.2], [158, 1.2], [169, 1.2], [169, 1.2], [178, 1.11], [178, 1.11], [187, 1.22], [187, 1.22], [201, 0.81], [201, 0.81], [228, 0.77], [228, 0.77], [264, 0.55], [264, 0.55], [289, 0.53], [289, 0.53], [304, 0.64], [304, 0.64], [423, 0.7], [423, 0.7], [428, 0.74], [428, 0.74], [476, 0.62], [476, 0.62], [486, 0.59], [486, 0.59], [536, 0.61], [536, 0.61], [549, 0.57], [549, 0.57]]}]}, "ground_state": {"method": "r²SCAN", "program": "dft", "energy_above_hull_meV_per_atom": 52, "magnetic_order": "none"}, "notes_on_the_results": {"notes": ["As a check, a set that samples the zone more coarsely (one special wavevector, in a supercell of 28 atoms) gives a mean coefficient of 10.2 × 10⁻⁶/K and a mean Grüneisen parameter of 1.22, both at 300 K. Both sets were chosen by the learned potential PET-OMAD, which gives 12.2 × 10⁻⁶/K for the mean coefficient at 300 K, on a structure that the potential relaxed and DFT didn't.", "In the coarser set of wavevectors, the Grüneisen parameters of the groups of modes differ by up to 0.21, and their mean frequencies by up to 1%.", "No mode at these wavevectors has a negative Grüneisen parameter.", "In DFT the crystal has no imaginary mode at the wavevectors that were calculated for these numbers, near the volume that zero-point motion gives it. It is stable throughout the zone in the learned potential PET-OMAD, on a structure that the potential relaxed and DFT didn't. But in the learned potentials PET-MAD and PET-OMat, which relax the structure in place of DFT, the crystal has imaginary modes of 27i and 49i cm⁻¹ at rest or under a slight strain. None of the distortions that DFT tried, which a separate search in learned potentials chose and which were frozen in with nothing relaxed, lowers its energy by as much as 0.3 meV per atom. If it has a very soft mode after all, so few wavevectors miss what that adds.", "A separate calculation of its harmonic spectrum, by frozen waves, found no imaginary mode at its own wavevectors."]}, "run_times": {"this_property": ["The learned potential PET-OMAD, relaxation, and quasi-harmonic phonons in supercells (14-atom unit cell): 54 s on 4 vCPUs (AMD EPYC).", "The learned potential PET-MAD, relaxation, and quasi-harmonic phonons in supercells (14-atom unit cell): 69 s on 4 vCPUs (AMD EPYC).", "The learned potential PET-OMat, relaxation, and quasi-harmonic phonons in supercells (14-atom unit cell): 56 s on 4 vCPUs (AMD EPYC).", "The learned potential PET-MAD, search for soft phonons and shears in small supercells, with nothing relaxed (14-atom unit cell, 3 irreducible q-points): 37 s on 4 vCPUs (AMD EPYC).", "The learned potential PET-OMat, search for soft phonons and shears in small supercells, with nothing relaxed (14-atom unit cell, 3 irreducible q-points): 26 s on 4 vCPUs (AMD EPYC).", "r²SCAN single point, 110 runs: from 10 s (28 atoms, 96 k-points) to 4.2 min (56 atoms, 60 k-points) on 16 vCPUs, summing to 2.7 h.", "r²SCAN single point, 11 runs (14 atoms, 6×6×6 k-mesh): 7 to 28 s each on 4 vCPUs, summing to 2.9 min.", "r²SCAN single point (14 atoms, 6×6×6 k-mesh): 16 s on 4 vCPUs (AMD EPYC).", "Together these used 44 vCPU-hours."]}}